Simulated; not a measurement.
{"formula": "ZrNb3In2C2", "space_group": "P3m1", "property": "orbital make-up of the electronic states", "method": {"name": "r²SCAN, with Löwdin's projections of the states", "program": "our DFT code", "known_error": "In our tests on 61 crystals, our DFT code and VASP agreed within 0.05 eV on a centre and 1 point on a share nine times in ten, but another choice of orbitals often changes a share by 10 to 60% of itself, and typically moves a centre by 0.1 eV, or by 0.3 for an early metal's d and 0.7 for a metal's p."}, "notes": ["Our DFT code projects the states on free atoms' orbitals, made orthogonal by Löwdin's method, and our own script averages over energy, so counts and shares are approximate.", "A shell's centre is the mean energy of the middle 80% of its filled states, over all its element's atoms, and its marks are the means around their 10% and 90% points. Its count includes its share of the bonds, so a formally empty shell has one too.", "Energies are from the Fermi level, and states are counted down to −17 eV. A shell may have gaps between its marks, so its centre is a mean and needn't be a level. Weight in a distant band can pull a mark far out, and the centre too.", "Densities of states are of both spins, and are converged to about 5%, except beside narrow peaks and in dips. Those at the Fermi level are averaged over about 0.1 eV, so beside a steep edge they take in its tail.", "The rest of the states lies in shells that aren't named, such as most elements' outer s, or in no orbital, as between the atoms. Most metals' empty p shells aren't projected on, so their neighbours' counts and shares take in part of that weight.", "These states are calculated without spin–orbit coupling, which would split In 5p."], "structure": {"cell": {"a": 3.212, "c": 14.651}, "sites": [["Zr", "1a", 0, 0, 0], ["Nb", "1a", 0, 0, 0.339], ["Nb", "1b", "1/3", "2/3", 0.5001], ["Nb", "1b", "1/3", "2/3", 0.829], ["In", "1a", 0, 0, 0.6645], ["In", "1b", "1/3", "2/3", 0.1742], ["C", "1c", "2/3", "1/3", 0.4192], ["C", "1c", "2/3", "1/3", 0.9101]], "relaxed_in": "r²SCAN", "starting_structure": "a calculated one, made by putting other elements into a structure from the Materials Project or the Crystallography Open Database and relaxing it with the learned potential PET-OMat"}, "values": {"filled_shells": {"Zr 4d": {"electrons_per_atom": 3.0, "centre_eV": -2.8, "lower_mark_eV": null, "upper_mark_eV": -0.6}, "Nb 4d": {"electrons_per_atom": 4.1, "centre_eV": -3.04, "lower_mark_eV": null, "upper_mark_eV": -0.6}, "In 5s": {"electrons_per_atom": 1.1, "centre_eV": -5.83, "lower_mark_eV": -8.6, "upper_mark_eV": -2.6}, "In 5p": {"electrons_per_atom": 2.2, "centre_eV": -3.09, "lower_mark_eV": null, "upper_mark_eV": -1.2}, "C 2p": {"electrons_per_atom": 3.2, "centre_eV": -4.4, "lower_mark_eV": -5.7, "upper_mark_eV": -3.0}}, "states_at_the_fermi_level_per_eV_per_atom": 0.33, "mean_states_per_eV_per_atom_in_ranges_from_the_fermi_level": {"−1.5 to 0 eV": 0.42, "−0.3 to 0 eV": 0.34, "0 to 0.3 eV": 0.37, "0 to 1.5 eV": 0.54}, "shares_at_the_fermi_level_percent": {"Nb 4d": 63, "Zr 4d": 17, "In 5p": 11, "C 2p": 4, "In 5s": 1, "the rest": 3}, "states_at_the_fermi_level_per_eV_per_atom_of_its_element": {"Zr 4d": 0.45, "Nb 4d": 0.56, "In 5s": 0.009, "In 5p": 0.15, "C 2p": 0.059}}, "ground_state": {"method": "r²SCAN", "program": "our DFT code", "energy_above_hull_meV_per_atom": 13, "magnetic_order": "none"}, "notes_on_the_results": {"notes": ["Part of Zr 4d lies far down, among the s bands, which pull its lower mark down to −7.5 eV, so that isn't given as a value.", "Part of Nb 4d lies far down, among the s bands, which pull its lower mark down to −7.5 eV, so that isn't given as a value.", "Part of In 5p lies far down, among the s bands, which pull its lower mark down to −7.2 eV, so that isn't given as a value.", "Within 1.5 eV of the Fermi level the density of states, per eV and atom and averaged over about 0.1 eV, is highest (0.69) at −1.35 eV. It stays above half of that from −2.83 to −0.68 eV, which reaches beyond those 1.5 eV. Within 1.5 eV of the Fermi level it is lowest (0.31) at −0.60 eV."]}, "run_times": {"this_property": ["Our DFT code, r²SCAN single point with density of states (8 atoms, 507 k-points, 2,880-point k-mesh for the density of states): 25 s on 16 vCPUs (AMD EPYC)."]}}